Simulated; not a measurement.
{"formula": "C12H9O3PSe", "space_group": "R3c", "property": "refractive index and optical absorption", "method": {"name": "r²SCAN+rVV10 by independent particles, moved to HSE06's gap, without excitons, local fields, phonons or spin–orbit coupling", "program": "dft", "known_error": "In our tests on three crystals of molecules or rare-gas atoms the refractive index was 6 to 9% too high, partly because their relaxed cells are denser than the measured ones."}, "notes": ["The onsets rest on HSE06's gap, which is too narrow in such crystals, and leave out excitons, which lower a real edge and so take back much of that error, or reverse it. In our two tests, that gap lay 0.3 and 0.4 eV above the measured edge of absorption.", "The remaining notes are on the crystal's structure and ground state.", "In a crystal of molecules, the gap in r²SCAN+rVV10 was typically 35 to 45% narrower than by G₀W₀ in our tests."], "caution": "Some of these results are doubtful; see the notes after them.", "structure": {"cell": {"a": 12.389, "c": 13.011}, "sites": [["C", "18b", -0.002, 0.1303, 0], ["C", "18b", 0.0217, 0.3951, 0.5966], ["C", "18b", 0.0647, 0.3357, 0.6578], ["C", "18b", 0.0796, 0.222, 0.9357], ["H", "18b", 0.0302, 0.2393, 0.6778], ["H", "18b", 0.0663, 0.2248, 0.398], ["H", "18b", 0.0832, 0.3973, 0.8866], ["P", "6a", 0, 0, 0.055], ["O", "18b", 0.1748, 0.4188, 0.7016], ["Se", "6a", 0, 0, 0.2177]], "relaxed_in": "r²SCAN+rVV10", "starting_structure": "a measured one from the Crystallography Open Database"}, "values": {"refractive_index_at_long_wavelengths": 1.84, "electronic_permittivity": 3.39, "refractive_index_at_589_nm": 1.9, "refractive_index_at_589_nm_by_polarisation": {"across c": 1.9, "along c": 1.88}, "birefringence_at_long_wavelengths": 0.022, "birefringence_at_589_nm": 0.022, "abbe_number": 21, "onset_of_direct_absorption_at_1_per_μm_eV": 4.19, "onset_above_band_gap_eV": 0.03, "onset_of_direct_absorption_at_10_per_μm_eV": 4.28, "direct_absorption_at_589_nm_per_μm": 0, "efficiency_of_an_ideal_solar_cell_0.5_μm_thick_by_direct_absorption_percent": 0.0}, "ground_state": {"method": "r²SCAN+rVV10", "program": "dft", "energy_above_hull_meV_per_atom": 379, "magnetic_order": "none"}, "notes_on_the_results": {"notes": ["Every transition is moved up by 0.79 eV, which makes the least direct gap 4.19 eV, as in HSE06. The band gap in HSE06 is 4.16 eV, and without phonons nothing is absorbed between the two.", "The transition across r²SCAN+rVV10's least direct gap, at Γ, is weak: its Kane energy 2|p|²/m is 0.29 eV, as a mean over polarisations (0.43 across c and 0.00 along c). That is summed over the 2 transitions within about 0.03 eV of the lowest. The first transition at that point whose mean Kane energy is 1 eV or more lies 0.49 eV higher. But absorption is strong just above that gap, so the transition across the least direct gap doesn't describe the edge.", "The polarisations' onsets lie close together: their spread, from where one reaches 1 per μm to where all do, is 0.01 eV.", "Up to 11 eV, the mean ε₂, smoothed by 0.1 eV, has peaks of 4.0 at 5.3 eV, 5.0 at 6.6 eV and 2.4 at 8.0 eV.", "Spin–orbit coupling, which is left out, narrows the band gap by 0.07 eV, and may move the onsets by as much.", "The remaining notes are on the crystal's structure and ground state.", "Its volume ends 8% smaller than in the measured structure from which it began. The calculation leaves out thermal and zero-point expansion."]}, "run_times": {"this_property": ["HSE06 single point with band energies (52 atoms, 3×3×3 k-mesh, bands at 4 k-points): 1.7 min on 16 vCPUs (AMD EPYC).", "r²SCAN+rVV10 single point with independent-particle optics (52 atoms, 54 k-points, 230 bands, k·p interpolation between the k-points): 43 s on 16 vCPUs (AMD EPYC).", "r²SCAN+rVV10 single point with independent-particle optics (52 atoms, 54 k-points, 1 k-point for the optics, 75 empty bands): 29 s on 16 vCPUs (AMD EPYC).", "Together these used 47 vCPU-minutes."]}}